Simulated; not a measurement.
{"formula": "Au7Ga5", "space_group": "P-1", "property": "relaxed structure and formation energy", "method": {"name": "r²SCAN", "program": "dft", "known_error": "On alloys and other crystals with few anions or none in our tests, it missed measured formation enthalpies by 0.05 eV per atom and volumes by 1.5% on average. Its competing phases and elements may have used any of our builds. Put on one zero, their energies agreed within 0.13 meV per atom in nine of ten, but about one magnetic run in fifty ended in another state."}, "notes": ["DFT took every step of the relaxation. No distortion of lower symmetry was looked for, except any that an order of spins or orbitals brings, so the crystal may be unstable against one.", "The values with spin–orbit coupling rest on a further run, with no atom moved. All the others leave it out.", "The hull is built from a list of measured and predicted phases of these elements, in the same method. Most of those were relaxed by a learned potential and then loosely by DFT, which in a few left the potential's cell as it was.", "In our tests the cohesive energies of 22 transition metals missed by 0.4 eV per atom on average, and a compound carries its elements' errors in proportion.", "The states at the Fermi level are averaged over about 0.1 eV.", "A label such as Au1 counts that element's sites, in the structure's order.", "The crystal's structure is within 0.1 Å of space group C2/m.", "The formation energy is relative to fcc Au and α-Ga.", "Our list of phases has no other structure of this formula, so none was compared."], "caution": "Some of these results are doubtful; see the notes after them.", "values": {"formation_energy_eV_per_atom": -0.109, "energy_above_hull_meV_per_atom": 84, "cohesive_energy_eV_per_atom": 3.29, "band_gap_eV": 0.0, "states_at_fermi_level_per_eV_per_atom": 0.27, "unenhanced_sommerfeld_coefficient_mJ_per_K2_per_mol_of_atoms": 0.64, "density_g_per_cm3": 13.53, "volume_Å3_per_atom": 17.67, "magnetic_order": "none", "formation_energy_with_spin_orbit_eV_per_atom": -0.113, "band_gap_with_spin_orbit_eV": 0.0, "states_at_fermi_level_with_spin_orbit_per_eV_per_atom": 0.28, "dimensions_of_bonding": 3, "is_polar": false, "nearest_neighbours_Å": {"Au–Ga": 2.5}, "neighbours": {"Au1": "6 Ga (2 at 2.57, 2 at 2.78 and 2 at 2.79 Å) and 4 Au (2 at 3.04 and 2 at 3.07 Å)", "Au2": "3 Ga (1 at 2.56, 1 at 2.84 and 1 at 2.86 Å) and 7 Au at 2.90 to 3.02 Å", "Au3": "5 Ga at 2.56 to 2.83 Å and 5 Au at 2.97 to 3.02 Å", "Au4": "4 Ga at 2.50 to 2.81 Å and 6 Au at 2.95 to 3.07 Å", "Ga1": "6 Au (2 at 2.50, 2 at 2.84 and 2 at 2.86 Å, the nearest two 180° apart) and 4 Ga (2 at 2.96 and 2 at 2.99 Å)", "Ga2 and Ga3": "6 Au at 2.56 to 2.83 Å and 4 Ga at 2.96 to 3.06 Å"}, "lowest_mixture_of_other_formulas": [{"formula": "Au3Ga2", "space_group": "Pnma", "share_of_atoms": 0.833, "formation_energy_eV_per_atom": -0.187, "structure_is_from": "Alexandria"}, {"formula": "AuGa", "space_group": "Pnma", "share_of_atoms": 0.167, "formation_energy_eV_per_atom": -0.219, "structure_is_from": "the Materials Project"}], "energy_above_that_mixture_meV_per_atom": 84, "lower_form_from_a_second_start": {"space_group": "P2/m", "cell": {"a": 6.844, "b": 3.644, "c": 9.061, "beta": 95.83}, "sites": [["Au", "1a", 0, 0, 0], ["Au", "2m", 0.2106, 0, 0.748], ["Au", "2n", 0.2839, 0.5, 0.5015], ["Au", "2n", 0.4571, 0.5, 0.226], ["Ga", "1c", 0, 0, 0.5], ["Ga", "2m", 0.2021, 0, 0.2659], ["Ga", "2n", 0.2763, 0.5, 0.9628]]}}, "structure": {"cell": {"a": 3.587, "b": 6.908, "c": 8.93, "alpha": 82.14, "beta": 89.59, "gamma": 75.35}, "sites": [["Au", "1a", 0, 0, 0], ["Au", "2i", 0.1665, 0.6668, 0.5167], ["Au", "2i", 0.2544, 0.4872, 0.2244], ["Au", "2i", 0.4179, 0.165, 0.7343], ["Ga", "1f", 0.5, 0, 0.5], ["Ga", "2i", 0.0805, 0.8401, 0.7544], ["Ga", "2i", 0.3414, 0.3208, 0.9826]], "relaxed_in": "r²SCAN", "before_relaxation": {"source": "a calculated one from the Alexandria database", "space_group": "P-1", "cell": {"a": 3.566, "b": 7.004, "c": 9.14, "alpha": 82.94, "beta": 88.51, "gamma": 75.38}, "sites": [["Au", "1a", 0, 0, 0], ["Au", "2i", 0.1599, 0.6715, 0.5087], ["Au", "2i", 0.2461, 0.4903, 0.2277], ["Au", "2i", 0.4295, 0.1552, 0.74], ["Ga", "1f", 0.5, 0, 0.5], ["Ga", "2i", 0.0918, 0.8307, 0.7547], ["Ga", "2i", 0.343, 0.3231, 0.9839]]}}, "notes_on_the_results": {"notes": ["Started from a learned potential's guess instead, DFT relaxes the crystal into another form, with space group P2/m and 18.74 Å³ per atom, which is 37 meV per atom lower, and which the energy above the hull doesn't count.", "Neighbours in that form: Au1 has 6 Ga (2 at 2.65 and 4 at 2.67 Å) and 2 Au at 2.82 Å. Au2 has 4 Ga (1 at 2.54, 2 at 2.67 and 1 at 2.81 Å) and 5 Au (1 at 2.82, 2 at 2.91 and 2 at 2.96 Å). Au3 has 4 Ga (2 at 2.66 and 2 at 2.82 Å) and 5 Au (1 at 2.87, 1 at 2.89 and 3 at 2.96 Å). Au4 has 4 Ga (3 at 2.57 and 1 at 2.63 Å) and 4 Au (1 at 2.87, 1 at 2.89 and 2 at 2.91 Å). Ga1 has 6 Au (2 at 2.54 and 4 at 2.66 Å) and 2 Ga at 2.65 Å. Ga2 has 6 Au at 2.57 to 2.82 Å and 1 Ga at 2.65 Å. Ga3 has 6 Au (1 at 2.57, 1 at 2.63 and 4 at 2.67 Å) and 1 Ga at 3.07 Å.", "The other values and the later notes are of the crystal, and not of that form.", "No lower state came from starting with parallel spins."]}, "run_times": {"relaxation_and_ground_state": ["The learned potential PET-MAD, first guess at the structure, which DFT may not use (12 atoms): 23 s on 4 vCPUs (Intel Xeon).", "r²SCAN single point, 2 runs (12 atoms, 48 k-points, spin-polarised): 36 to 39 s each on 4 vCPUs (Intel Xeon).", "r²SCAN single point, 6 runs (12 atoms, light settings): from 6 s (144 k-points) to 13 s (160 k-points, spin-polarised) on 16 vCPUs, summing to 66 s.", "r²SCAN relaxation, 6 runs (12 atoms): from 8 s (80 k-points, 6 steps) to 1.8 min (490 k-points, 5 steps) on 16 vCPUs, summing to 3.3 min.", "r²SCAN single point with band energies (12 atoms, 220 k-points, bands at 574 k-points): 29 s on 16 vCPUs (AMD EPYC).", "r²SCAN single point with density of states (12 atoms, 96 k-points, 768-point k-mesh for the density of states): 26 s on 16 vCPUs (AMD EPYC).", "r²SCAN+SOC single point with density of states (12 atoms, 96 k-points, 768-point k-mesh for the density of states): 54 s on 16 vCPUs (AMD EPYC).", "Together these used 1.8 vCPU-hours."]}}